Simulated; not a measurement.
{"formula": "BaRuO3", "space_group": "R-3m", "property": "the optical frequencies, with the atoms that move in each", "method": {"name": "lattice dynamics at Γ, starting from the crystal as relaxed in MS2", "program": "VASP 6.6.1", "run_in": "MS2", "as_run": ["VASP calculated the vibrations at Γ from displacements in MS2, for the relaxed crystal, in its magnetic order and averaged over that order's domains."], "in_general": "The harmonic frequencies at the zone centre of the primitive cell are calculated in the ground state's own method and magnetic order, for a metal or an insulator. They leave out the longitudinal shift, anharmonicity and the rest of the zone, so they can't show that a crystal is stable. Against 15 or more crystals' measurements, r²SCAN's and HSE06's highest frequency was typically 2 or 3% off, more if soft. Our DFT code gives the force constants, or VASP the forces on displaced atoms, from which our own scripts take them. The scripts impose the crystal's symmetry and the acoustic sum rule, and find the modes.", "caveats": ["The ground state's runs didn't search the filling of the open d or f shell, so a state of lower energy, perhaps with a gap, may have been missed."]}, "notes": ["VASP calculated the vibrations at Γ from displacements in MS2, for the relaxed crystal, in its magnetic order and averaged over that order's domains."], "structure": {"cell": {"a": 5.758, "c": 21.478}, "sites": [["Ba", "3a", 0, 0, 0], ["Ba", "6c", 0, 0, 0.2182], ["Ru", "3b", 0, 0, 0.5], ["Ru", "6c", 0, 0, 0.3836], ["O", "9e", 0.5, 0, 0], ["O", "18h", 0.1571, 0.8429, 0.5583]], "relaxed_in": "MS2", "starting_structure": "a calculated one from the Materials Project"}, "values": {"lowest_optical_vibration_at_Γ_in_cm⁻¹": 68, "highest_vibration_at_Γ_without_the_longitudinal_shift_in_cm⁻¹": 638}, "notes_on_the_results": {"notes": ["Optical vibrations at Γ in cm⁻¹, each with the element that has the largest share of its kinetic energy: 68 (×2, 49% O), 68 (62% Ba), 82 (89% Ba), 83 (99% Ba), 99 (×2, 98% Ba), 112 (×2, 66% Ba), 118 (×2, 55% Ba), 140 (83% Ru), 162 (100% O), 189 (100% O), 200 (×2, 57% Ru), 230 (×2, 53% Ru), 292 (83% Ru), 292 (×2, 71% O), 302 (100% O), 309 (89% O), 310 (×2, 88% O), 326 (×2, 91% O), 405 (×2, 99% O), 409 (×2, 93% O), 432 (78% O), 503 (85% O), 538 (×2, 88% O), 556 (×2, 80% O), 581 (×2, 96% O), 590 (88% O), 611 (94% O), 638 (98% O).", "Each element's frequency in cm⁻¹, if one of its atoms moved in every primitive cell, all in step, with the other atoms held, as a root mean square over sites and directions: Ba 91, Ru 278 and O 410. The root mean square of all the frequencies at Γ, with the three acoustic ones as zero, is 344 cm⁻¹."]}, "run_times": {"this_calculation": ["VASP, MS2 forces in one displaced cell for Γ phonons, 27 runs (15 atoms, 486 k-points, spin-polarised): 28 to 92 min each on 16 vCPUs, summing to 26 h."]}}